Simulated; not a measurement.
{"formula": "Yb2Ge2O7", "space_group": "Fd-3m", "property": "surface energy and band edges", "of": {"face": "(1 1 0)", "termination": "half a plane of YbGe, with 2 O at 0.33 Å beneath it as cut"}, "method": {"name": "r²SCAN on a slab", "program": "dft", "known_error": "Magnets with a gap are untested, and on ten faces of other crystals ionisation energies were on average 0.8 eV too low in r²SCAN and 0.4 eV off in HSE06, and up to 1.7 and 1.1 too low."}, "notes": ["The slab was started in the crystal's magnetic order, and no other was tried at the face.", "Its f electrons can settle in other orbitals than the crystal's, which isn't checked directly. In our tests that moved a metal's surface energy by about 0.1 J/m², and made an oxide's far too high.", "The band edges are the crystal's own, and leave out the face's states in the gap.", "The moments are sizes, for each element's outermost atoms, however deep those lie. Each is within a sphere whose radius is about 0.4 of its atom's shortest bond, so a change in that bond at the face changes the value by that alone.", "The cut leaves half of one plane on each side, and a face that ends in a whole plane can have very different values.", "The cut breaks 23.4 Yb–O (2.13 to 2.43 Å) and 8.8 Ge–O (1.90 Å) bonds per nm², for the two new faces together.", "The slab's atoms weren't shaken in DFT, so any distortion that orders the orbitals at the face may have been missed. In our tests with a U on six faces whose ions have a choice of orbitals, shaking lowered two surface energies, by 12 and 23%.", "The slab is bare and stoichiometric. A learned potential (PET-OMat) chose its cut and starting positions, from which r²SCAN relaxed it, with its middle held. A reconstruction may have been missed.", "The remaining notes are on the crystal's structure and ground state.", "r²SCAN binds trivalent Yb too weakly, by about 0.6 eV for each Yb atom beyond its usual error, and divalent YbCl₂ by 0.4, in our tests against measurement. It also puts Yb's filled 4f levels too high, which narrows the gap of a compound of divalent Yb or closes it.", "Beside the open 4f shell of trivalent Ce, Eu or Yb, the gap in r²SCAN usually opens at the 4f levels, and was 4 to 8 times too narrow in our tests on five oxides.", "With spin–orbit coupling a gap in r²SCAN is usually too narrow, so it needn't be nearer the real one than the gap without.", "r²SCAN can choose the wrong magnetic order, or give one to a crystal that really has none."], "caution": "Some of these results are doubtful; see the notes after them.", "structure": {"origin_choice": 2, "cell": {"a": 9.83}, "sites": [["Yb", "16c", 0, 0, 0], ["Ge", "16d", 0.5, 0.5, 0.5], ["O", "8a", 0.125, 0.125, 0.125], ["O", "48f", 0.4222, 0.125, 0.125]], "relaxed_in": "r²SCAN", "starting_structure": "a measured one from the Crystallography Open Database", "slab": {"atoms": 110, "thickness_A": 17.4, "surface_cell": {"a": 6.95, "b": 9.83, "gamma": 90.0}}}, "values": {"surface_energy_J_per_m2": 2.37, "ionisation_energy_eV": 5.59, "electron_affinity_eV": 4.78, "gap_at_face_eV": 0.19, "filled_surface_states_above_valence_top_eV": 0.62, "tensile_surface_stress_averaged_over_directions_N_per_m": -0.8, "outer_atoms_move_out_from_slab_middle_A": {"Yb": -0.04, "Ge": -0.54}, "moment_within_spheres_of_topmost_atoms_μB": {"Yb": 0.83}, "their_moment_within_spheres_in_the_crystal_μB": {"Yb": 0.91}}, "ground_state": {"method": "r²SCAN", "program": "dft", "energy_above_hull_meV_per_atom": 0, "magnetic_order": "ferromagnetic", "kind_of_order_is_decided_in_this_method": false}, "notes_on_the_results": {"notes": ["A calculation of the band edges in HSE06 failed.", "The values leave out spin–orbit coupling, which takes the crystal's gap from 0.81 to 0.63 eV, and can move both band edges.", "Another cut of this face, which the learned potential puts about as low or lower, wasn't calculated to the end or failed a check.", "The remaining notes are on the crystal's structure and ground state.", "The magnetic order is undecided, since the lowest states are too close to rank with confidence.", "The gap depends on the order: in r²SCAN and on the same k-points, another state, with opposed spins and no net moment, has a gap that is 0.08 eV wider."]}, "run_times": {"this_property": ["The learned potential PET-OMat, first guess at the structure, which DFT may not use (22 atoms): 8 s on 4 vCPUs (Intel Xeon).", "The learned potential PET-OMat, screening and relaxations of candidate slabs, 5 runs: from 2.5 min (at most 96 atoms, 1 face) to 6.3 min (at most 96 atoms, 4 faces) on 16 vCPUs (AMD EPYC), summing to 20 min.", "r²SCAN single point, 18 runs (spin-polarised): from 36 s (66 atoms, 6 k-points, cell with vacuum) to 53 min (176 atoms, 10 k-points, cell with vacuum) on 16 vCPUs, summing to 2.8 h.", "r²SCAN single point, 4 runs (22 atoms, spin-polarised): from 82 s (150 k-points) to 3.0 min (180 k-points) on 4 vCPUs (Intel Xeon), summing to 7.4 min.", "r²SCAN single point, 6 runs (spin-polarised, cell with vacuum): from 15 min to 57 min (both of those: 176 atoms, 32 k-points) on 32 vCPUs, summing to 3.3 h.", "r²SCAN relaxation in a fixed cell, 6 runs (spin-polarised, cell with vacuum): from 2.1 min (66 atoms, 12 k-points, 7 steps) to 14 min (110 atoms, 18 k-points, 5 steps) on 16 vCPUs, summing to 47 min.", "r²SCAN relaxation in a fixed cell, 2 runs (18 k-points, spin-polarised, cell with vacuum): 21 min (132 atoms, 8 steps) and 36 min (176 atoms, 7 steps) on 32 vCPUs (Intel Xeon).", "r²SCAN single point with band energies, 2 runs (spin-polarised, cell with vacuum): 38 min (176 atoms, 32 k-points, bands at 15 k-points) and 48 min (132 atoms, 40 k-points, bands at 17 k-points) on 32 vCPUs (Intel Xeon).", "r²SCAN single point with band energies, 2 runs (22 atoms, bands at 1 k-point, spin-polarised): 13 s (3×3×3 k-mesh) and 21 s (5×5×5 k-mesh) on 4 vCPUs (Intel Xeon).", "r²SCAN single point with band energies (110 atoms, 15 k-points, bands at 14 k-points, spin-polarised, cell with vacuum): 4.5 min on 16 vCPUs (AMD EPYC).", "HSE06 single point (22 atoms, 3×3×3 k-mesh, spin-polarised): 50 s on 16 vCPUs (AMD EPYC).", "HSE06 single point with band energies (22 atoms, 3×3×3 k-mesh, bands at 1 k-point, spin-polarised): 1.9 min on 16 vCPUs (AMD EPYC).", "HSE06 single point, with its SCF unconverged, 4 runs (spin-polarised, cell with vacuum): from 22 min (66 atoms, 6 k-points) to 2.9 h (110 atoms, 9 k-points) on 32 vCPUs (Intel Xeon), summing to 6.3 h.", "Together these used 450 vCPU-hours.", "These runs were for 7 cuts of its faces together."]}}